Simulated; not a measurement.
{"title": "A matched pair for the selective deposition of Mo: Mo(CO)₆, with Et₂S as the inhibitor, on W(110) and on Si₃N₄", "precursor": "Mo(CO)₆ [hexacarbonylmolybdenum]", "inhibitor": "Et₂S [diethyl sulfide]", "co-reactant": "H₂ [hydrogen]", "series": ["Selective deposition: each precursor, after Et₂S [diethyl sulfide], on two surfaces. The first is bare W(110), and the second is amorphous Si₃N₄ with 4.3 NH₂ and 4.3 NH per nm²", "Selective deposition: Mo(CO)₆ [hexacarbonylmolybdenum], after each inhibitor, on two surfaces. The first is bare W(110), and the second is amorphous Si₃N₄ with 4.3 NH₂ and 4.3 NH per nm²"], "method": "Plane-wave PAW DFT, on periodic slabs. Learned potentials quenched any glass and proposed the poses and paths, and r²SCAN+rVV10 refined the lowest, so it gives the structures, bond lengths and charges. The other functionals' energies are single points on those structures, with hybrids only where the slab has a gap. A lower pose or path may exist, and only a few sorts of first reaction were searched. On a layer those were up to three sorts at what is left of the surface, and one attack on the inhibitor.", "known_errors": "Such calculations failed our test of whether they predict a measured selectivity. A kinetic rule, which we fixed beforehand, turned their energies into a call of growth on one surface, on the other, or with no selectivity. It was right for 22 of 50 published cases (44%), where always saying “no selectivity” is right for 25. Of the 25 selective cases it got 6 and had 3 backwards, and it called 9 of the other 25 selective. Where all the functionals agreed it was right for 19 of 38. On 24 further cases it got 11, as does that same guess. This tests the slabs, the energies and that rule together, and says nothing of any one energy's accuracy. The simpler comparisons of rates that are given here weren't tested themselves, and neither they nor the methods' agreement should be read as a forecast of whether or where a film grows. Each surface is one small, ideal patch, which is taken to stay as it is. A rate is that of the most reactive site that was found, however scarce, so a face with few such sites can seem as reactive as one with many. Steps, grain boundaries, dirt, later reactions, the precursor's decomposition in the gas and the growth of nuclei are left out, so a ratio of first steps' rates isn't a film's selectivity. This method's transition states missed our check against measurements: r²SCAN+rVV10 put 18 of 19, mostly of small molecules on silicon and metals, lower against the gas than experiments do, and was off by 0.38 eV on average (76% of their mean size, or 3.7 decades in a rate at 250 °C), and rev-vdW-DF2 by 0.30 eV (59%). A second check judged r²SCAN+rVV10's mean errors by pass marks that we fixed beforehand. Its measurements are mostly of small molecules, and its desorptions mostly of weakly bound ones, near 200 K. The 55 free-energy barriers to desorption from metals were 22% off, mostly too high, which passes, but is no better than guessing one value for all (rev-vdW-DF2 was 30% off, mostly too low, and misses). Without Au and Ag r²SCAN+rVV10's error is 32%, which would miss. The 31 on bare oxides and graphite were 18% off, which passes (rev-vdW-DF2 was 29% off, and misses). The 20 prefactors of desorption were 1.5 decades off, mostly too high, which only just passes, but is no better than guessing one value for all. The 16 free-energy barriers to a first reaction on metals were 26% off, mostly too low, which misses (rev-vdW-DF2 was 26% off, mostly too low, and misses). The 14 free-energy barriers to a layer's decomposition on metals were 51% off, mostly too high, which misses, and is no better than guessing one value for all (rev-vdW-DF2 was 50% off, and misses). The worst was four times too high, in a perfect layer that left its fragments no free site, and 3 more layers gave no value. The 10 chances that a precursor reacts at a collision were 4.2 decades off, too high in 8, which misses, and is no better than guessing one value for all (rev-vdW-DF2 was 4.0 decades off, too high in 8, and misses). About half of those references are our estimates from the dose that saturates a face, whereas the calculation is for its best site. The 12 chances that H₂ or CH₄ reacts at a collision with a metal were 1.6 decades off, too high in 12, which passes (rev-vdW-DF2 was 1.0 decades off, too high in 10, and passes). The 43 full layers' densities were 27% off, which misses. On metals the outcome was right for 42 of 43 molecules that react on heating, and 18 of 27 that leave whole, which misses. Another 5 of its slowest cases hadn't ended. No rate was checked for a precursor of Mo, Ru or Hf, on a native oxide, or for any precursor on a layer. The Si₃N₄ slab isn't in its lowest form. The values here count from the slab as it was prepared, unless they say otherwise.", "definitions": "Energies are electronic ones, in eV, with no zero-point term. A binding energy, a top and a reaction energy count from the surface and the molecule apart, and are negative where they lie lower. A reaction's top is its highest saddle, or what stands in for one, and its products may lie higher still. Its barrier is that top above the whole molecule's bound state, as it's given. No barrier was searched between that state and the gas or a path's start, so the desorption barrier is taken as the binding's size. A reaction's values are those of the site where its path was followed, and its product may lie lower at another. A table of the fastest reaction's rates takes each method's own fastest at each temperature. But on a layer each reaction's way in from the gas was followed too, and gives the top where it's the harder step. A layer's loss counts from the intact layer, with any co-reactant apart. It's that of one of the better-held molecules, so a weaker one may go sooner, and the last ones later. A method that has no value for it is given r²SCAN+rVV10's in the fates. Those and the uptakes are a freshly dosed layer's, before any co-reactant. A star marks what is bound to the surface, and ·H a molecule or ligand that has taken up a hydrogen.", "rates": {"about": "Rates are by transition-state theory, from each named method's energies on r²SCAN+rVV10's structures, with a value for each temperature. The spread is the range of the methods' logarithms. rev-vdW-DF2 and optB88-vdW are close kin, so their agreement shows little. Gases are ideal, with their translation, rigid rotation, symmetry number and spin. Calculated vibrations are r²SCAN+rVV10's harmonic ones, of the whole molecule and of the surface's light atoms that it engages. A small imaginary one counts as real, and any under 50 cm⁻¹ is raised to that. Estimated vibrations come from a rule of ours, which turns a gas's rigid motions into soft vibrations and is fitted to calculated ones, so their prefactors are only typical ones. On 919 calculated states, most of them outside that fit, it misses the free energy's thermal part by 12% on average (about 13-fold in a rate at 280 °C), and by far more with bulky ligands, so it's shifted to match a like calculated state where there is one. For a bulky precursor that is bonded or reacting on an insulator's layer, that shift instead comes from fits of ours to how tightly its structure is held, made on about 4,000 calculated states. With each face left out in turn, they miss those states' thermal part by 5% on average (about threefold in a rate at 250 °C). They're less sure in the most crowded states, and at a top that is no saddle. On a conductor's layer the same fits are used, and are less sure, since they were made on insulators. They're corrected there by half of their mean miss on the clean face, for that precursor or else for others. Every site is taken to cover 0.2 nm², to match the calculated one, to ignore its neighbours and to trap each molecule that strikes it while it's empty. Desorption follows from that by detailed balance. “At once” marks a constant over kT/h, about 10¹³ s⁻¹, where this theory fails and no spread is given. A reaction's rate is how fast an unreacted site is converted for good, if that were its only reaction. A product can fall back until its by-product leaves, or until a further step uses it up, which is assumed to take a second. Only the time that a site spends unreacted is counted, so a rate can exceed that step's. A layer's group that leaves as a molecule counts as lost only once it's in the gas. An H atom that splits off an arriving molecule on a metal is assumed not to return. The rate includes the wait for a molecule, so it can't exceed the collisions, and methods that all reach that limit may still differ on the barrier. Tunnelling, other conformers and a weakly bound molecule's free gliding are left out, so the spread isn't the whole error. These are single steps on an ideal face, and not rates of growth.", "celsius": [150, 250, 350], "pressures_Pa": {"precursor": 10, "inhibitor": 100, "co-reactant": 100}}, "surfaces": {"W(110)": {"is": "bare W(110)", "work_function_eV": {"r²SCAN+rVV10": 4.99}}, "Si₃N₄": {"is": "amorphous Si₃N₄ with 4.3 NH₂ and 4.3 NH per nm²", "note": "This is one patch of 1.2 nm² of one glass, whose sites differ from each other and from other patches'. Its top has tetrahedra that share an edge, which may be unusually reactive.", "slab's_band_edges_from_the_vacuum_eV": {"r²SCAN+rVV10": {"highest_filled": -4.53, "lowest_empty": -0.76}, "HSE06-D3(BJ)": {"highest_filled": -5.15, "lowest_empty": -0.75}}}}, "precursor_on_the_clean_surfaces": {"W(110)": {"doubts": ["Some of these results are doubtful; see the notes after them."], "whole_molecule": {"held_by": "8 bonds between its C and the face's W, 4 bonds between its Mo and the face's W and 4 bonds between its O and the face's W", "shortest_distances_Å": {"its C to the face's W": 2.01, "its Mo to the face's W": 2.74, "its O to the face's W": 2.05}, "its_most_stretched_bond": "Mo–C, by 27%", "bader_charge_of_the_bound_molecule_e": -3.26, "binding_energy_eV": {"r²SCAN+rVV10": -5.52, "rev-vdW-DF2": -4.76, "optB88-vdW": -4.43, "spread": "1.09 eV (20%)"}, "vibrations": "calculated", "desorption": {"log10_prefactor_per_second_at_250_C": 19.9, "log10_rate_constant_per_second": {"r²SCAN+rVV10": [-46.4, -33.7, -25.1], "rev-vdW-DF2": [-37.3, -26.3, -18.9], "optB88-vdW": [-33.3, -23.1, -16.2], "spread": [13.1, 10.6, 8.9]}}}, "fastest_reaction_by_r²SCAN+rVV10_at_250_C": {"equation": "Mo(CO)₆ → Mo(CO)₅* + CO*", "doubts": ["Some of these results are doubtful; see the notes after them."], "sort": "scission of its Mo–CO bond", "lengths_at_its_top_Å": {"Mo–C, parting": 2.58}, "bader_charge_of_the_gas's_atoms_at_its_end_e": -3.26, "reaction_energy_eV": {"r²SCAN+rVV10": -6.22, "rev-vdW-DF2": -5.41, "optB88-vdW": -5.06, "spread": "1.16 eV (19%)"}, "vibrations": "calculated and estimated", "notes_on_the_results": {"doubts": ["A constrained structure stands in for its transition state, so its rate is rough.", "Its reaction energy is that of a lower form of the product, to which no way was calculated."]}}, "notes_on_the_results": {"doubts": ["The bound molecule has a bond far longer than in the gas (Mo–C, by 27%), so it's only loosely called whole."]}}, "Si₃N₄": {"whole_molecule": {"held_by": "1 hydrogen bond between its O and the face's H", "shortest_distances_Å": {"its O to the face's H": 2.25}, "bader_charge_of_the_bound_molecule_e": -0.04, "binding_energy_eV": {"r²SCAN+rVV10": -0.55, "rev-vdW-DF2": -0.41, "optB88-vdW": -0.62, "HSE06-D3(BJ)": -0.67, "ωB97M-V": -0.6, "spread": "0.26 eV (47%)"}, "vibrations": "calculated", "desorption": {"log10_prefactor_per_second_at_250_C": 16.8, "log10_rate_constant_per_second": {"r²SCAN+rVV10": [11.6, 12.6, "at once"], "rev-vdW-DF2": ["at once", "at once", "at once"], "optB88-vdW": [10.7, 11.9, 12.7], "HSE06-D3(BJ)": [10.1, 11.4, 12.3], "ωB97M-V": [10.9, 12.1, 12.8]}}}, "fastest_reaction_by_r²SCAN+rVV10_at_250_C": {"equation": "Mo(CO)₆ → Mo(CO)₅* + CO", "sort": "loss of its CO to the gas", "lengths_at_its_top_Å": {"Mo–C, parting": 2.66, "Mo–N, forming": 2.89}, "reaction_energy_with_the_by_product_in_the_gas_eV": {"r²SCAN+rVV10": -0.04, "rev-vdW-DF2": 0.04, "optB88-vdW": -0.15, "HSE06-D3(BJ)": -0.2, "ωB97M-V": -0.19, "spread": "0.24 eV"}, "desorption_barrier_of_the_by_product_eV": {"r²SCAN+rVV10": 0.32, "rev-vdW-DF2": 0.29, "optB88-vdW": 0.37, "HSE06-D3(BJ)": 0.35, "ωB97M-V": 0.32, "spread": "0.08 eV (25%)"}, "vibrations": "calculated", "log10_prefactor_per_second_at_250_C": 12.6}, "other_reactions": [{"equation": "Mo(CO)₆ → MoC₆O₆(NH₂)*, with what it took from the face in brackets", "doubts": ["Some of these results are doubtful; see the notes after them."], "r²SCAN+rVV10": {"reaction_energy_eV": -0.6}, "notes_on_the_results": {"doubts": ["Its reaction energy is that of a lower form of the product, to which no way was calculated."]}}]}}, "inhibitor_on_the_clean_surfaces": {"W(110)": {"whole_molecule": {"held_by": "2 bonds between its S and the face's W", "shortest_distances_Å": {"its S to the face's W": 2.43}, "bader_charge_of_the_bound_molecule_e": -0.19, "binding_energy_eV": {"r²SCAN+rVV10": -2.49, "rev-vdW-DF2": -2.16, "optB88-vdW": -2.11, "spread": "0.38 eV (15%)"}, "vibrations": "calculated", "desorption": {"log10_prefactor_per_second_at_250_C": 17.4, "log10_rate_constant_per_second": {"r²SCAN+rVV10": [-11.3, -5.8, -2.1], "rev-vdW-DF2": [-7.4, 0.5], "optB88-vdW": [-6.8, -2.1, 1.0]}}}, "fastest_reaction_by_r²SCAN+rVV10_at_250_C": {"equation": "Et₂S → C₄H₉S* + H*, by C–H scission", "doubts": ["Some of these results are doubtful; see the notes after them."], "sort": "scission of one of its C–H bonds", "lengths_at_its_top_Å": {"C–H, parting": 1.49}, "bader_charge_of_the_gas's_atoms_at_its_end_e": -1.18, "reaction_energy_eV": {"r²SCAN+rVV10": -3.24, "rev-vdW-DF2": -2.73, "optB88-vdW": -2.55, "spread": "0.69 eV (21%)"}, "vibrations": "calculated", "log10_prefactor_per_second_at_250_C": 12.2, "notes_on_the_results": {"doubts": ["Its reaction energy is that of a lower form of the product, to which no way was calculated."]}}, "other_reactions": [{"equation": "Et₂S → C₂H₅S* + C₂H₅*", "r²SCAN+rVV10": {"reaction_energy_eV": -3.75}}]}, "Si₃N₄": {"whole_molecule": {"held_by": "1 hydrogen bond between its S and the face's H", "shortest_distances_Å": {"its S to the face's H": 2.45}, "bader_charge_of_the_bound_molecule_e": 0.01, "binding_energy_eV": {"r²SCAN+rVV10": -0.66, "rev-vdW-DF2": -0.59, "optB88-vdW": -0.77, "HSE06-D3(BJ)": -0.75, "ωB97M-V": -0.71, "spread": "0.18 eV (27%)"}, "vibrations": "calculated", "desorption": {"log10_prefactor_per_second_at_250_C": 16.3, "log10_rate_constant_per_second": {"r²SCAN+rVV10": [9.7, 10.9, 11.8], "rev-vdW-DF2": [10.5, 11.6, 12.4], "optB88-vdW": [8.4, 10.0, 11.0], "HSE06-D3(BJ)": [8.7, 10.1, 11.1], "ωB97M-V": [9.1, 10.5, 11.4], "spread": [2.1, 1.6, 1.4]}}}, "reactions": "None was found, of the sorts that are searched."}}, "inhibitor_layers": {"Si₃N₄": {"no_layer": "No layer was built, since by r²SCAN+rVV10 the whole molecule leaves within a second even at 100 °C, and no reaction that was found would leave a lasting product within an hour at 1 kPa and up to 400 °C."}}, "precursor_on_a_full_layer": {"W(110)": {"note": "These take the layer as given, though r²SCAN+rVV10 doesn't show it to stay at 150 or 250 or 350 °C.", "cell": "1.48 nm², with 144 atoms in the slab and its layer, 2×2 k-points and a cutoff of 540 eV", "not_searched": ["No further reaction was searched, since in the learned potential the precursor reacts freely with the face itself."], "whole_molecule": {"held_by": "no bond or hydrogen bond, going by distances", "shortest_distances_Å": {"its O to an inhibitor's H": 2.64}, "bader_charge_of_the_bound_molecule_e": -0.09, "binding_energy_eV": {"rev-vdW-DF2": -0.4, "optB88-vdW": -0.61}, "vibrations": "estimated", "desorption": {"log10_prefactor_per_second_at_250_C": 16.4, "log10_rate_constant_per_second": {"r²SCAN+rVV10": [12.0, 12.9, "at once"], "rev-vdW-DF2": ["at once", "at once", "at once"], "optB88-vdW": [10.5, 11.7, 12.4]}}}}}, "precursor_on_a_layer_with_one_molecule_missing": {"W(110)": {"note": "These take the layer as given, though r²SCAN+rVV10 doesn't show it to stay at 150 or 250 or 350 °C.", "cell": "1.48 nm², with 129 atoms in the slab and its layer, 2×2 k-points and a cutoff of 540 eV", "doubts": ["Some of these results are doubtful; see the notes after them."], "whole_molecule": {"held_by": "bonding of its O to the face's W, bonding of its C to the face's W and bonding of its Mo to the face's W", "shortest_distances_Å": {"its C to the face's W": 2.14, "its O to the face's W": 2.01}, "height_of_its_Mo_above_the_undisturbed_layer's_highest_heavy_atom_Å": -1.7, "bader_charge_of_the_bound_molecule_e": -3.94, "binding_energy_eV": {"r²SCAN+rVV10": -4.16, "rev-vdW-DF2": -3.78, "optB88-vdW": -3.71, "spread": "0.45 eV (11%)"}, "vibrations": "estimated", "desorption": {"log10_prefactor_per_second_at_250_C": 20.4, "log10_rate_constant_per_second": {"r²SCAN+rVV10": [-28.4, -19.1, -12.8], "rev-vdW-DF2": [-23.9, -15.4, -9.7], "optB88-vdW": [-23.1, -14.8, -9.1], "spread": [5.3, 4.3, 3.7]}}}, "reactions": "No further reaction was searched, since in the learned potential the precursor reacts freely with the face itself. The products of scission of its Mo–CO bond didn't keep their bonds as DFT relaxed them.", "notes_on_the_results": {"doubts": ["It counts as whole here, but has taken so much charge from the surface that it has all but reacted.", "The search moved inhibitors by up to 1.5 Å across the face, and the energies include that. No barrier to those moves was calculated, so the layer may block more than this shows."]}}}, "comparison": {"about": "These are calculated steps on ideal slabs, and no forecast of whether or where a film grows, even where the methods agree. A rule that we built on such steps called 22 of 50 published cases of selective deposition rightly (44%), where always saying “no selectivity” gets 25. What follows comes from the same states as the rates above. The precursor's uptake is how often an empty site gains it for at least a second. Where the bound molecule stays that long, every collision is assumed to count, less any that a calculated saddle before that state turns back. Otherwise it's the collisions times the chance of its likeliest reaction that leaves its central atom there. It has a range where a product can fall back or carry that atom off, or where the whole molecule, if it ignored its neighbours, would fill most sites but leaves within a second, as the further step that uses that state up takes a second or no time. Where r²SCAN+rVV10 has a by-product leave within that second, its calculated exit is the further step, and gives no range. By our own criterion the inhibitor stays where a lone molecule takes the layer's form within 100 s at 100 Pa, and then can't return to the gas within a second. A form that loses an H to a metal, or an acidic one to a bare metallic nitride's N or a metal's adsorbed O (whose hop to the metal is assumed), stays instead unless it's over 0.2 eV uphill in free energy, with that H adsorbed or gone as H₂ at 0.1 Pa, and always where we lack the H's energy. The layer is then taken to be complete, unless heat removes one of its molecules, or takes one over the top of a scission on a metal (other than a β hydrogen's), within a second, which may only thin it, and the precursor then has no rate. Nor has it where a form that wouldn't last crosses such a top, or loses one of two fragments other than H, sooner than it returns to the gas. Otherwise, where no form stays the surface is taken to be clean, though a few molecules may still break there, and where only another form does, whose layer wasn't calculated, the precursor has no rate. A layer is full by our own cut-off on what a further molecule gains, and a missing molecule's site is as it was before the inhibitor came. Further bonds, cross-links and reactions of a molecule's leftover ligands are left out, and only a few sorts of loss were searched. A form that has given off a by-product is assumed not to return, though on a hydroxylated oxide it might, by taking a neighbouring OH's proton.", "the_inhibitor's_fate": {"W(110)": {"r²SCAN+rVV10": ["thins or decomposes", "thins or decomposes", "thins or decomposes"], "rev-vdW-DF2": ["thins or decomposes", "thins or decomposes", "thins or decomposes"], "optB88-vdW": ["thins or decomposes", "thins or decomposes", "thins or decomposes"]}, "Si₃N₄": {"r²SCAN+rVV10": ["doesn't stay", "doesn't stay", "doesn't stay"], "rev-vdW-DF2": ["doesn't stay", "doesn't stay", "doesn't stay"], "optB88-vdW": ["doesn't stay", "doesn't stay", "doesn't stay"], "HSE06-D3(BJ)": ["doesn't stay", "doesn't stay", "doesn't stay"], "ωB97M-V": ["doesn't stay", "doesn't stay", "doesn't stay"]}}, "log10_of_the_precursor's_uptake_on_W(110)_over_that_on_Si₃N₄": {"without the inhibitor": {"r²SCAN+rVV10": [11.8, 10.3, 9.3], "rev-vdW-DF2": [13.2, 11.5, 10.3], "optB88-vdW": [10.4, 9.2, 8.4], "spread": [2.8, 2.3, 1.9]}}, "at_250_C": {"the inhibitor": "By r²SCAN+rVV10, on W(110) the inhibitor thins or decomposes, and on Si₃N₄ it doesn't stay. On W(110) heat breaks up a better-held molecule of the layer in very roughly 10^-11 s (C₂H₅S* → C₂H₅* + S*, -0.9 eV), though its fragments may rejoin. What that leaves can differ from the calculated gap.", "without the inhibitor": "By r²SCAN+rVV10, on W(110) the precursor binds by 5.5 eV and stays, and is assumed to be taken up at every collision, which is an upper limit, as any barrier on its way in is left out. On W(110) its bound state already has a bond far longer than in the gas, and so is partly reacted. On Si₃N₄ the precursor is taken up by reacting (Mo(CO)₆ → Mo(CO)₅* + CO), at about 10^-6 s⁻¹. Its calculated uptake is at least tenfold faster on W(110) by all 3 methods."}}, "run_times": {"about": "Measured hours of all the calculations that this pair draws on, most of which other records share. A card is a GPU.", "programs": ["dft", "dft", "PET-MAD-S 1.6.0", "dft-python", "simple-dftd3 1.7"], "r²SCAN+rVV10": {"core_hours": 1249.29}, "rev-vdW-DF2": {"core_hours": 115.34}, "optB88-vdW": {"core_hours": 122.83}, "HSE06-D3(BJ)": {"core_hours": 0.11, "card_hours": 0.05}, "ωB97M-V": {"core_hours": 0.32, "card_hours": 0.09}, "searches, and other runs": {"core_hours": 409.69, "card_hours": 0.1}}}